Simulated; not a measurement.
{"formula": "Y3PtAg2In3", "space_group": "P-62m", "property": "orbital make-up of the electronic states", "method": {"name": "r²SCAN, with Löwdin's projections of the states", "program": "our DFT code", "known_error": "In our tests on 61 crystals, our DFT code and VASP agreed within 0.05 eV on a centre and 1 point on a share nine times in ten, but another choice of orbitals often changes a share by 10 to 60% of itself, and typically moves a centre by 0.1 eV, or by 0.3 for an early metal's d and 0.7 for a metal's p."}, "notes": ["Our DFT code projects the states on free atoms' orbitals, made orthogonal by Löwdin's method, and our own script averages over energy, so counts and shares are approximate.", "A shell's centre is the mean energy of the middle 80% of its filled states, over all its element's atoms, and its marks are the means around their 10% and 90% points. Its count includes its share of the bonds, so a formally empty shell has one too.", "Energies are from the Fermi level, and states are counted down to −12 eV, or −17 for Y 4d, In 5s and In 5p. A shell may have gaps between its marks, so its centre is a mean and needn't be a level. Weight in a distant band can pull a mark far out, and the centre too.", "Densities of states are of both spins, and are converged to about 5%, except beside narrow peaks and in dips. Those at the Fermi level are averaged over about 0.1 eV, so beside a steep edge they take in its tail.", "The rest of the states lies in shells that aren't named, such as most elements' outer s, or in no orbital, as between the atoms. Most metals' empty p shells aren't projected on, so their neighbours' counts and shares take in part of that weight.", "The d shell of Y is wide enough to take in part of the neighbours' states, so its weight in the filled states and at the Fermi level can be too high.", "These states are calculated without spin–orbit coupling, which would split In 5p and Pt 5d."], "structure": {"cell": {"a": 7.69, "c": 3.992}, "sites": [["Y", "3f", 0.3974, 0, 0], ["Pt", "1a", 0, 0, 0], ["Ag", "2d", "1/3", "2/3", 0.5], ["In", "3g", 0.7439, 0, 0.5]], "relaxed_in": "r²SCAN", "starting_structure": "a calculated one from the Open Quantum Materials Database"}, "values": {"filled_shells": {"Y 4d": {"electrons_per_atom": 2.0, "centre_eV": -2.09, "lower_mark_eV": -5.9, "upper_mark_eV": -0.2}, "Pt 5d": {"electrons_per_atom": 9.0, "centre_eV": -3.39, "lower_mark_eV": -4.6, "upper_mark_eV": -2.1}, "Ag 4d": {"electrons_per_atom": 9.7, "centre_eV": -5.34, "lower_mark_eV": -5.7, "upper_mark_eV": -4.8}, "In 5s": {"electrons_per_atom": 1.2, "centre_eV": -5.86, "lower_mark_eV": -8.0, "upper_mark_eV": -2.1}, "In 5p": {"electrons_per_atom": 2.4, "centre_eV": -2.44, "lower_mark_eV": -5.8, "upper_mark_eV": -0.3}}, "states_at_the_fermi_level_per_eV_per_atom": 0.52, "mean_states_per_eV_per_atom_in_ranges_from_the_fermi_level": {"−1.5 to 0 eV": 0.57, "−0.3 to 0 eV": 0.74, "0 to 0.3 eV": 0.48, "0 to 1.5 eV": 0.46}, "shares_at_the_fermi_level_percent": {"Y 4d": 49, "In 5p": 29, "Pt 5d": 4, "Ag 4d": 2, "In 5s": 1, "the rest": 14}, "states_at_the_fermi_level_per_eV_per_atom_of_its_element": {"Y 4d": 0.77, "Pt 5d": 0.17, "Ag 4d": 0.049, "In 5s": 0.023, "In 5p": 0.46}}, "ground_state": {"method": "r²SCAN", "program": "our DFT code", "energy_above_hull_meV_per_atom": 28, "magnetic_order": "none"}, "notes_on_the_results": {"notes": ["Within 1.5 eV of the Fermi level the density of states, per eV and atom and averaged over about 0.1 eV, is highest (0.89) at −0.30 eV. It stays above half of that from −1.13 to +0.23 eV. Within 1.5 eV of the Fermi level it is lowest (0.32) at +0.95 eV."]}, "run_times": {"this_property": ["Our DFT code, r²SCAN single point with density of states (9 atoms, 324 k-points, 1,700-point k-mesh for the density of states): 26 s on 16 vCPUs (AMD EPYC)."]}}